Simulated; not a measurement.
{"property": "hyperfine couplings of a paramagnetic defect, as ESR and ENDOR would see them", "host": "4H-SiC", "formula": "SiC", "defect": "As on a site of Si next to an interstitial C", "symbol": "As_Si–C_i", "charge": 0, "spin_S": "1/2", "lies_on": "the hexagonal site of Si", "method": "Every coupling is calculated by DFT, and not measured, in the plane-wave PAW program VASP 6.6.1 (a patched build), with the tensors as in Szász, Hornos, Marsman and Gali (Phys. Rev. B 88, 075202). Each is under its method's name: the screened hybrid HSE06; DD-PBE0, an unscreened hybrid with a share of 1/ε∞ = 0.151 of exact exchange (with ε∞ from r²SCAN in our DFT code); the meta-GGA r²SCAN; or the GGA PBEsol. With less exact exchange a trapped carrier tends to spread further. The cell has 160 sites, on r²SCAN's lattice from our DFT code, with the Γ point alone, a cutoff of 400 eV and the PAW files As_GW, C and Si_GW. The starting structure and the spin came from an earlier search over sites, shapes and spins, in r²SCAN and HSE06 in our DFT code. HSE06 relaxed it at that spin, aiming at forces under 0.05 eV/Å. Each method was then made self-consistent at that one structure and spin, from HSE06's orbitals. To show the one k-point's error, which is probably smaller in the hybrids, PBEsol was also run on a 2×2×2 Monkhorst–Pack mesh. The contact term includes VASP's perturbative term for the core's polarisation at C, which VASP finds with a GGA's potential in every method. It leaves out the frozen core's polarisation at As and Si. The calculation is scalar-relativistic, with no spin–orbit coupling, and so has no g shift and no orbital term. It has no vibrations either. Nuclear spins, moments and abundances are from EasySpin's table, after Stone (IAEA INDC(NDS)-0658 and 0650).", "lab_check": "For nuclei other than transition-metal guests' own, the method passed its check against 73 measured couplings of 45 centres: HSE06's median error in a coupling's size was 7%, with 65 within 30%. DD-PBE0's was 7%, r²SCAN's 10% and PBEsol's 19%. HSE06's median error in 16 measured quadrupole couplings' sizes was 8%, and 58 of 71 centres had the point group of their source's model. Signs weren't checked, and many of the measured values were read from abstracts or from others' tables. Another 8 measured centres have no finished calculation.", "known_error": "In tests in HSE06 on a few centres, the largest coupling of the atom with the most spin changed by up to 7% in a cell twice as large (5 centres, in SiC, AlN, Si₃N₄ and HfO₂), by up to 3% with a higher cutoff and finer grids (9 centres), and by under 1% when relaxed further (10). In the first two of those tests, weaker couplings changed by up to 11% and 6%. All of those were at the Γ point. For five more centres in smaller cells of InGaZnO₄, In₂O₃ and ZnO, three of them at a mean-value point, the higher cutoff and finer grids changed none by over 4%. In narrower gaps the spin reaches further, and the errors are larger: for Se⁺ in Si, in PBEsol, 512 sites on a mesh changed the nearest Si's coupling by about 20%, and a weaker one by over a factor of two. Each PAW file was tested on a few small radicals or free ions, against all-electron X2C in PySCF in the same functional, with the coupling's operator by our own code. Each isotope below has VASP's error in a for the worst test with s-like spin, and for the worst with pure p or d spin, whose a comes from polarisation alone, where there was such a test. Those errors are percentages of the all-electron HSE06 value, and a positive one lies on the side away from zero. With p or d spin, much of r²SCAN's and PBEsol's difference from HSE06 in a is this error in the core's treatment, so b and the atoms' spins compare the functionals more fairly. The field gradients weren't tested in that way. Quadrupole couplings of B, Zn, Ga, Ge and In may be somewhat off. Searching 61 defects again, with three times the random moves, found a lower state at 7 of their 183 stable charges (4%).", "definitions": "Couplings are for H = S·A·I, with the state's whole spin S, and include the sign of the isotope's magnetic moment. The isotropic part a is the contact term. The axial part b is half of the dipolar principal value of largest size, so an axial tensor has a + 2b along its axis and a − b across it. At g = 2, 28.0 MHz splits a line by 1 mT. Vzz is the electric field gradient's principal value of largest size, and η is |Vxx − Vyy|/|Vzz|. In the methods other than HSE06, b and Vzz are from the principal values whose axes lie nearest to HSE06's. An atom's spin is the net spin, in electrons, of all the space that is nearer to it than to any other atom, so a vacancy's is shared among its neighbours. The parts by angular momentum are those within its PAW sphere, which misses much of a diffuse orbital and can take in some of a neighbour's. Places are in Å from the defect's middle. They and the axes are in the Cartesian frame of the primitive cell below. A small v is a vacancy.", "structure_in_HSE06": {"in_words": "One C lies between the sites, with 1 C at 1.40 Å, 1 As at 1.77 Å and 3 Si at 1.98 to 2.22 Å. One As lies 0.47 Å from a 4-fold site of Si, with 4 C at 1.77 to 1.93 Å. Those two atoms are 1.77 Å apart.", "atoms_as_element_x_y_z_spin": ["C -0.01 0.88 0.05 0.49", "As 0.01 -0.88 -0.05 0.02", "C 0.03 1.77 -1.03 0.13", "C 1.62 -1.46 -0.88 0.03", "C -1.60 -1.48 -0.88 0.03", "C 0.01 -0.70 1.88 0.01", "Si 0.01 1.26 2.00 0.00", "Si -1.57 2.35 -0.22 0.04", "Si 1.62 2.37 -0.24 0.04"]}, "spin_on_all_atoms_by_element": {"HSE06": {"As": 0.02, "C": 0.83, "Si": 0.16}, "DD-PBE0": {"As": 0.02, "C": 0.82, "Si": 0.17}, "r²SCAN": {"As": 0.01, "C": 0.84, "Si": 0.15}, "PBEsol": {"As": 0.02, "C": 0.79, "Si": 0.19}, "PBEsol on the mesh": {"As": 0.02, "C": 0.79, "Si": 0.19}}, "isotopes": {"¹³C": {"I": "1/2", "γ/2π_MHz/T": 10.708, "natural_abundance_percent": 1.07, "tests_on_radicals": {"with s-like spin": {"all_electron_a_in_HSE06_MHz": 288, "VASP's_error_percent": {"HSE06": 1, "r²SCAN": 9, "PBEsol": 5}}, "with pure p spin": {"all_electron_a_in_HSE06_MHz": 83.2, "VASP's_error_percent": {"HSE06": 5, "r²SCAN": 40, "PBEsol": 19}}, "VASP's_error_in_b_in_HSE06_percent": 3}}, "⁷⁵As": {"I": "3/2", "γ/2π_MHz/T": 7.315, "Q_barn": 0.314, "natural_abundance_percent": 100.0, "tests_on_radicals": {"with s-like spin": {"all_electron_a_in_HSE06_MHz": 1127, "VASP's_error_percent": {"HSE06": 2, "r²SCAN": -3, "PBEsol": 3}}, "with pure p spin": {"all_electron_a_in_HSE06_MHz": -25.0, "VASP's_error_percent": {"HSE06": 43, "r²SCAN": 218, "PBEsol": -30}}, "VASP's_error_in_b_in_HSE06_percent": 1}}, "²⁹Si": {"I": "1/2", "γ/2π_MHz/T": -8.465, "natural_abundance_percent": 4.6832, "tests_on_radicals": {"with s-like spin": {"all_electron_a_in_HSE06_MHz": -416, "VASP's_error_percent": {"HSE06": 1, "r²SCAN": -5, "PBEsol": 2}}, "with pure p spin": {"all_electron_a_in_HSE06_MHz": -145, "VASP's_error_percent": {"HSE06": 3, "r²SCAN": -15, "PBEsol": 8}}, "VASP's_error_in_b_in_HSE06_percent": -1}}}, "about_the_shells": "No symmetry was imposed on the runs. The approximate point group has those of the crystal's operations that keep the nearby atoms within 0.07 Å (0.2 Å in a flexible network, if its bonds match), and the main spins and their couplings within 15%, in HSE06 or on a mesh if one was run. Spins and tensors are averaged over it, since the supercell and its k-point often have less symmetry than the defect. Where they split like nuclei by more than that, the group found is too low. A shell is the nuclei of one element that lie about as far from the defect's middle and whose principal values match within about 5% of the largest, by symmetry or by chance. Its values are their mean, and its place, neighbours and axis are those of one of them. Only the defect's own atoms, those with the most spin and the most strongly coupled are given, and none that lies nearly as close to the defect's image in the next cell. The values are for one frozen structure, whose spin can be gathered on fewer atoms than ESR finds. A real centre that hops or tunnels between like distortions shows their average, and one on another of the host's sites may differ.", "approximate_point_group": "Cs", "shells": [{"nucleus": "¹³C", "count": 1, "role": "the defect's own and the one with the most spin in HSE06", "place_Å": "-0.01 0.88 0.05", "neighbours": "1 C at 1.40 Å, 1 As at 1.77 Å and 3 Si at 1.98 to 2.22 Å", "spin_on_each_atom": {"HSE06": 0.485, "DD-PBE0": 0.468, "r²SCAN": 0.489, "PBEsol": 0.423, "PBEsol on the mesh": 0.416}, "spin_in_its_sphere_in_HSE06": {"s": 0.014, "p": 0.247}, "isotropic_a_MHz": {"HSE06": 42.2, "DD-PBE0": 36.4, "r²SCAN": 80.6, "PBEsol": 29.0, "PBEsol on the mesh": 28.9}, "core's_part_of_a_in_HSE06_MHz": -52.7, "axial_b_MHz": {"HSE06": 45.4, "DD-PBE0": 44.0, "r²SCAN": 47.9, "PBEsol": 39.1, "PBEsol on the mesh": 38.7}, "principal_values_in_HSE06_MHz": [133, -3.78, -2.59], "axis_of_b_in_HSE06": "1.00 0.00 0.00"}, {"nucleus": "⁷⁵As", "count": 1, "role": "the defect's own", "place_Å": "0.01 -0.88 -0.05", "from_the_nearest_atom_with_the_most_spin_Å": 1.77, "neighbours": "4 C at 1.77 to 1.93 Å", "spin_on_each_atom": {"HSE06": 0.017, "DD-PBE0": 0.018, "r²SCAN": 0.013, "PBEsol": 0.021, "PBEsol on the mesh": 0.02}, "spin_in_its_sphere_in_HSE06": {"s": -0.003, "p": -0.012, "d": 0.02}, "isotropic_a_MHz": {"HSE06": -64.5, "DD-PBE0": -56.4, "r²SCAN": -51.3, "PBEsol": -45.1, "PBEsol on the mesh": -44.2}, "axial_b_MHz": {"HSE06": -4.95, "DD-PBE0": -4.69, "r²SCAN": -5.36, "PBEsol": -4.32, "PBEsol on the mesh": -4.13}, "principal_values_in_HSE06_MHz": [-74.3, -60.4, -58.6], "axis_of_b_in_HSE06": "0.00 0.92 -0.39", "quadrupole_coupling_eQVzz/h_MHz": {"HSE06": -101, "DD-PBE0": -102, "r²SCAN": -106, "PBEsol": -101, "PBEsol on the mesh": -102}, "η_in_HSE06": 0.11}, {"nucleus": "²⁹Si", "count": 2, "place_Å": "-1.57 2.35 -0.22", "from_the_nearest_atom_with_the_most_spin_Å": 2.16, "neighbours": "5 C at 1.85 to 2.16 Å", "spin_on_each_atom": {"HSE06": 0.035, "DD-PBE0": 0.036, "r²SCAN": 0.032, "PBEsol": 0.037, "PBEsol on the mesh": 0.037}, "spin_in_its_sphere_in_HSE06": {"s": 0.004, "p": 0.001, "d": 0.015}, "isotropic_a_MHz": {"DD-PBE0": -39.0, "PBEsol": -44.7, "PBEsol on the mesh": -35.0}, "axial_b_MHz": {"HSE06": -2.89, "DD-PBE0": -2.77, "r²SCAN": -3.01, "PBEsol": -2.37, "PBEsol on the mesh": -2.36}, "principal_values_in_HSE06_MHz": [-42.7, -35.4, -32.7], "axis_of_b_in_HSE06": "-0.68 0.05 0.73"}, {"nucleus": "¹³C", "count": 2, "place_Å": "-1.60 -1.48 -0.88", "from_the_nearest_atom_with_the_most_spin_Å": 3.0, "neighbours": "3 Si at 1.87 to 1.90 Å and 1 As at 1.90 Å", "spin_on_each_atom": {"HSE06": 0.028, "DD-PBE0": 0.028, "r²SCAN": 0.03, "PBEsol": 0.028, "PBEsol on the mesh": 0.029}, "spin_in_its_sphere_in_HSE06": {"s": 0.004, "p": 0.014}, "isotropic_a_MHz": {"HSE06": 25.2, "DD-PBE0": 25.5, "r²SCAN": 27.8, "PBEsol": 26.7, "PBEsol on the mesh": 25.6}, "core's_part_of_a_in_HSE06_MHz": -2.39, "axial_b_MHz": {"HSE06": 2.94, "DD-PBE0": 2.9, "r²SCAN": 3.13, "PBEsol": 2.77, "PBEsol on the mesh": 2.95}, "principal_values_in_HSE06_MHz": [31.1, 22.4, 22.3], "axis_of_b_in_HSE06": "0.57 0.68 0.46"}, {"nucleus": "¹³C", "count": 2, "place_Å": "-1.57 2.27 1.66", "from_the_nearest_atom_with_the_most_spin_Å": 2.64, "neighbours": "4 Si at 1.85 to 1.91 Å", "spin_on_each_atom": {"HSE06": 0.025, "DD-PBE0": 0.026, "r²SCAN": 0.027, "PBEsol": 0.028, "PBEsol on the mesh": 0.028}, "spin_in_its_sphere_in_HSE06": {"s": 0.004, "p": 0.013}, "isotropic_a_MHz": {"HSE06": 24.8, "DD-PBE0": 24.6, "r²SCAN": 26.1, "PBEsol": 24.3, "PBEsol on the mesh": 26.2}, "core's_part_of_a_in_HSE06_MHz": -2.02, "axial_b_MHz": {"HSE06": 2.72, "DD-PBE0": 2.78, "r²SCAN": 2.94, "PBEsol": 2.89, "PBEsol on the mesh": 2.8}, "principal_values_in_HSE06_MHz": [30.2, 22.2, 21.9], "axis_of_b_in_HSE06": "-0.46 0.51 0.73"}, {"nucleus": "¹³C", "count": 2, "place_Å": "1.60 4.11 -0.87", "from_the_nearest_atom_with_the_most_spin_Å": 3.72, "neighbours": "4 Si at 1.85 to 1.89 Å", "spin_on_each_atom": {"HSE06": 0.024, "DD-PBE0": 0.024, "r²SCAN": 0.024, "PBEsol": 0.026, "PBEsol on the mesh": 0.028}, "spin_in_its_sphere_in_HSE06": {"s": 0.004, "p": 0.011}, "isotropic_a_MHz": {"HSE06": 25.0, "DD-PBE0": 25.0, "r²SCAN": 26.3, "PBEsol": 25.4, "PBEsol on the mesh": 24.0}, "core's_part_of_a_in_HSE06_MHz": -1.78, "axial_b_MHz": {"HSE06": 2.28, "DD-PBE0": 2.33, "r²SCAN": 2.35, "PBEsol": 2.43, "PBEsol on the mesh": 2.71}, "principal_values_in_HSE06_MHz": [29.6, 22.8, 22.7], "axis_of_b_in_HSE06": "0.24 0.97 -0.08"}, {"nucleus": "¹³C", "count": 1, "place_Å": "0.03 1.77 -1.03", "from_the_nearest_atom_with_the_most_spin_Å": 1.4, "neighbours": "1 C at 1.40 Å and 3 Si at 1.83 to 1.88 Å", "spin_on_each_atom": {"HSE06": 0.132, "DD-PBE0": 0.131, "r²SCAN": 0.126, "PBEsol": 0.129, "PBEsol on the mesh": 0.133}, "spin_in_its_sphere_in_HSE06": {"s": 0.001, "p": 0.058}, "isotropic_a_MHz": {"HSE06": -4.28, "DD-PBE0": -4.79, "PBEsol": -3.67, "PBEsol on the mesh": -3.01}, "core's_part_of_a_in_HSE06_MHz": -12.9, "axial_b_MHz": {"HSE06": 13.0, "DD-PBE0": 12.9, "r²SCAN": 12.6, "PBEsol": 12.1, "PBEsol on the mesh": 12.4}, "principal_values_in_HSE06_MHz": [21.8, -18.6, -16.0], "axis_of_b_in_HSE06": "1.00 0.00 0.00"}, {"nucleus": "²⁹Si", "count": 1, "place_Å": "0.01 1.26 2.00", "from_the_nearest_atom_with_the_most_spin_Å": 1.98, "neighbours": "5 C at 1.91 to 2.10 Å", "spin_on_each_atom": {"HSE06": -0.001, "DD-PBE0": 0.0, "r²SCAN": -0.003, "PBEsol": 0.002, "PBEsol on the mesh": 0.002}, "spin_in_its_sphere_in_HSE06": {"s": -0.002, "p": -0.005, "d": 0.002}, "isotropic_a_MHz": {"HSE06": 13.5, "DD-PBE0": 12.3, "r²SCAN": 13.1, "PBEsol": 10.6, "PBEsol on the mesh": 10.1}, "axial_b_MHz": {"HSE06": 0.5, "DD-PBE0": 0.4, "r²SCAN": 0.66, "PBEsol": 0.2, "PBEsol on the mesh": 0.3}, "principal_values_in_HSE06_MHz": [14.5, 13.2, 12.8], "axis_of_b_in_HSE06": "0.00 -0.03 1.00"}], "agreement_between_methods": {"about": "Each is against HSE06. The overlap is 1 − Σ|s − s′|/Σ(|s| + |s′|) over all atoms, and is 1 where their spins are the same. The counts and the mean are over the shells above that have a principal value of 5 MHz or more in HSE06, and the mean is of the changes' sizes, in the principal value whose axis lies nearest to that of HSE06's largest.", "DD-PBE0": {"overlap_of_the_atoms'_spins": 0.98, "shells_with_the_same_sign_of_a": "8 of 8", "same_strongest_shell": true, "mean_change_in_the_largest_principal_value_percent": 5}, "r²SCAN": {"overlap_of_the_atoms'_spins": 0.98, "shells_with_the_same_sign_of_a": "7 of 8", "same_strongest_shell": true, "mean_change_in_the_largest_principal_value_percent": 14}, "PBEsol": {"overlap_of_the_atoms'_spins": 0.94, "shells_with_the_same_sign_of_a": "8 of 8", "same_strongest_shell": true, "mean_change_in_the_largest_principal_value_percent": 12}}, "host_crystal": {"space_group": "P6_3mc", "primitive_cell_Å": ["3.0779 0.0000 0.0000", "-1.5390 2.6655 0.0000", "0.0000 0.0000 10.0772"], "supercell_matrix": [[0, 4, 0], [2, -1, -1], [-5, -2, 0]], "nearest_image_Å": 12.3}, "run_times": ["a rough start in PBEsol or PBEsol+U, an HSE06 relaxation, and the couplings in HSE06 and then in the three other methods, and in PBEsol on a mesh, in VASP (161 atoms): 3,942 s on 16 vCPUs (AMD EPYC)."]}